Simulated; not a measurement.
{"step": "Al(N(CH3)2)(acac)* → Al(acac)* + N(CH3)2*", "abbreviations": {"acac": "acetylacetonate, C5H7O2"}, "face": "Ni₂Al₃(10-11)", "about": "Part of a network of reactions for the thermal atomic layer deposition of Ni2Al3 on itself. The slab was cut from the crystal at rev-vdW-DF2's lattice (a = 4.023, c = 4.895 Å), and is 8.5 Å thick, with its lowest 56% of atoms held and Al outermost. In rev-vdW-DF2 it had the lowest surface energy of 27 endings of 9 low-index faces that aren't polar, each in its smallest cell, at chemical potentials midway between those of the film's equilibria with its two neighbouring solids. In rev-vdW-DF2's tests of this slab with Cl, CO and an adatom, a finer k-mesh than the energies' moved an energy of adsorption by up to 0.01 eV (0.9%), a wider cell (where the site was the same) by 0.01 eV (0.9%), and more held layers by 0.04 eV (2.9%), where the percentages are of those energies' mean size.", "method": "Plane-wave PAW DFT in our DFT code. rev-vdW-DF2 made the structures and vibrations, from starts that learned potentials proposed, and r²SCAN+rVV10, optB88-vdW and RPBE are single points on those structures. optB88-vdW is close kin to rev-vdW-DF2, so their agreement shows little, and RPBE has no dispersion, so it binds large fragments too weakly. A star marks what is adsorbed. Each fragment is alone in its cell on a clean face, where a film that grows is crowded and rough. Energies are electronic, with no zero-point energy unless they say so. The slab is Al96Ni48, with its lowest 80 atoms held, in a cell of 1.93 nm² by 25 Å, with a dipole correction. Its k-mesh is 2×2 shifted for structures and 3×3 for energies, which are extrapolated from a Gaussian smearing of 0.2 eV. Each energy had a search for lower electronic states. rev-vdW-DF2's also tested for a magnet, and the other methods have spin only where it found one. Wavenumbers are with the slab held still, so by the reduced mass the stretch of a bond to one of its atoms is too low, by up to about half where that atom is much the lighter. Reactants and products are each at their lowest found, and apart, from runs that aren't among those timed here. Atoms count as bonded within 1.22 times the sum of their covalent radii plus 0.1 Å, and hollows of different stacking aren't told apart.", "search": "The learned potential PET-MAD began 18 scans and 40 guesses with the bonds half made, and refined the lowest, which it also tried at 24 other places. Another learned potential climbed from 32 copies of the lowest tops. DFT tried 3 of the lowest paths, and a lower one may exist. Moves between sites and conformers are taken to be faster than the step. One calculator jumped between all these structures, which is the likely cause of any warning on its trajectory's energy.", "known_errors": ["Against 15 barriers of small molecules on Ru, Rh, Ir and NiAl, derived from measurements (three are those of functionals that match molecular beams, one of them RPBE), the mean absolute error was 0.41 eV (46% of the mean size) in rev-vdW-DF2, 0.50 (55%) in r²SCAN+rVV10, 0.35 (39%) in optB88-vdW and 0.16 (18%) in RPBE. On average rev-vdW-DF2 put the 7 from the gas 0.56 eV (77%) too low, the 5 splittings on the surface 0.29 eV (31%) too low and the 3 recombinations 0.28 eV (22%) too high. In rev-vdW-DF2, 29 differences between them of over 0.2 eV (0.87 on average) were 58% off, and 86% had the right sign. So rev-vdW-DF2 missed our pass mark (0.2 eV and 25%, with differences under 50% off and 85% right in sign). RPBE met it. Trends between faces are barely tested. No measured case had a halogen, a precursor or a large ligand, or was on Mo or a silicide.", "In all 26 whole reactions that were checked against tabulated enthalpies (of metal halides, carbonyls and RuO₄), all four methods put the way from the gaseous precursor to the film too far uphill, by a mean 1.6 to 1.9 eV a molecule (47% to 57% of the mean size). Their spread doesn't show this error, and how it's shared among the steps is unknown.", "A random 162 steps were searched again on PET-MAD alone, about three times as hard and from another seed. In rev-vdW-DF2 its top was over 0.1 eV lower (about 14% of a typical barrier) in 24, and that much higher in 11. Only 10 of the lower ones were converged saddles that lead to the products, and those were at most 0.5 eV lower.", "As a test of the program alone, VASP made r²SCAN+rVV10 single points on the same structures for 1099 steps of smaller fragments without spin. Its barriers differed from our DFT code's by a mean 0.004 eV (0.6% of their mean size), and by at most 0.03."], "outcome": "The top is a saddle that was converged on DFT's forces, with a negative curvature along its mode. DFT relaxations from its two sides gave the structures before and after it. Those could stop at 0.05 eV/Å, so either may be a shelf and no true minimum.", "top_above_the_reactants_eV": {"rev-vdW-DF2": 0.68, "r²SCAN+rVV10": 0.95, "optB88-vdW": 0.6, "RPBE": 0.81, "range": "0.35 eV, 46% of their mean size (0.35 eV without RPBE)"}, "reaction_energy_eV": {"rev-vdW-DF2": 0.08, "r²SCAN+rVV10": 0.34, "optB88-vdW": 0.0, "RPBE": 0.03, "range": "0.34 eV, 302% of their mean size (0.34 eV without RPBE)", "signs": "too near zero to tell"}, "rates": {"about": "By transition-state theory, at kT/h over the highest in free energy of the top and the two sides, with no tunnelling, diffusion or count of equivalent paths. Where two fragments meet, a constant is per site, and is to be multiplied by both coverages. The adsorbate's atoms vibrate harmonically on a rigid slab, with imaginary modes and those under 50 cm⁻¹ raised to that, which understates the entropy of what is loosely bound.", "°C": [200, 300, 400], "forward": {"rev-vdW-DF2_zero_point_change_to_the_top_eV": -0.08, "rev-vdW-DF2_prefactor_over_the_top_at_300_°C_per_s": "1.9e+13", "log10_rate_constant_per_s": {"rev-vdW-DF2": [6.8, 8.0, 8.9], "r²SCAN+rVV10": [3.9, 5.6, 6.8], "optB88-vdW": [7.7, 8.7, 9.4], "RPBE": [5.5, 6.9, 7.9], "range": [3.8, 3.1, 2.6], "range_without_RPBE": [3.8, 3.1, 2.6]}}, "backward": {"rev-vdW-DF2_zero_point_change_to_the_top_eV": -0.03, "rev-vdW-DF2_prefactor_over_the_top_at_300_°C_per_s": "5.8e+12", "log10_rate_constant_per_s": {"rev-vdW-DF2": [6.7, 7.8, 8.5], "r²SCAN+rVV10": [6.6, 7.7, 8.5], "optB88-vdW": [6.7, 7.8, 8.5], "RPBE": [4.8, 6.2, 7.2], "range": [1.9, 1.6, 1.3], "range_without_RPBE": [0.1, 0.1, 0.0]}}}, "in_rev-vdW-DF2": {"apart": {"Al(N(CH3)2)(acac)*": "Al to 4 Al and 1 Ni; C to 1 Al; O to 1 Al (×2); N to 1 Al", "Al(acac)*": "Al to 2 Al; O to 1 Al (×2); C to 1 Al", "N(CH3)2*": "N to 2 Al"}, "along_the_path": {"before": {"eV_against_the_top_on_the_structures_mesh": -0.47, "parting_Al1–N20_Å": 2.04, "bonded": "Al to 4 Al; C to 1 Al; O to 1 Al (×2); N to 1 Al"}, "top": {"eV_against_the_top_on_the_structures_mesh": 0.0, "parting_Al1–N20_Å": 3.41, "bonded": "Al to 3 Al; C to 1 Al; O to 1 Al (×2); N to 1 Al"}, "after": {"eV_against_the_top_on_the_structures_mesh": -0.35, "parting_Al1–N20_Å": 4.03, "bonded": "Al to 3 Al; C to 1 Al; O to 1 Al (×2); N to 2 Al"}}, "at_the_top": {"bonds_to_the_slab_Å": {"Al1–Al(s)": [2.8, 2.91, 3.08], "C6–Al(s)": [2.12], "O7–Al(s)": [1.86], "O15–Al(s)": [1.94], "N20–Al(s)": [1.88]}, "own_bonds_Å": {"C2–C6": 1.52, "Al1–O7": 1.91, "C6–O7": 1.49, "C6–C8": 1.47, "C8–C10": 1.37, "C10–C11": 1.5, "Al1–O15": 1.95, "C10–O15": 1.4, "C16–N20": 1.46, "N20–C21": 1.46}, "bader_charge_e": -2.46, "bader_charges_e": {"Al1": 0.96, "C2": 0.03, "C6": -0.1, "O7": -1.44, "C8": -0.08, "C10": 0.37, "C11": 0.03, "O15": -1.45, "C16": 0.34, "N20": -1.38, "C21": 0.33}, "work_function_eV": {"clean": 3.88, "with_it": 3.66}, "largest_move_of_a_slab_atom_Å": 0.53, "wavenumbers_cm-1": "80i 80 88 100 110 129 143 155 170 196 213 216 235 239 252 258 266 272 308 313 334 373 402 448 488 492 495 567 686 739 822 859 925 934 991 1003 1010 1034 1049 1063 1110 1128 1143 1173 1216 1278 1348 1355 1379 1394 1402 1407 1410 1413 1425 1431 1437 1451 1567 2841 2844 2874 2891 2904 2907 2912 2956 2966 2976 2998 3020 3054", "structure_Å": "Al1 0.00 0.00 2.38; C2 3.71 -1.17 3.08; H3 3.14 -1.21 4.03; H4 3.76 -2.19 2.67; H5 4.74 -0.84 3.30; C6 3.04 -0.23 2.09; O7 1.67 -0.76 1.84; C8 3.01 1.16 2.56; H9 3.92 1.49 3.07; C10 2.00 2.07 2.48; C11 1.98 3.37 3.23; H12 1.59 4.19 2.61; H13 2.99 3.64 3.57; H14 1.33 3.27 4.12; O15 0.76 1.73 1.93; C16 -1.73 3.19 2.85; H17 -0.93 3.66 2.27; H18 -2.38 3.98 3.27; H19 -1.27 2.66 3.71; N20 -2.51 2.28 2.02; C21 -3.59 1.71 2.80; H22 -4.16 0.96 2.23; H23 -4.31 2.49 3.14; H24 -3.21 1.19 3.71; Al(s) -1.37 -1.03 0.03; Al(s) 0.57 1.86 0.00; Al(s) 1.27 -0.82 0.03; Al(s) 4.00 -0.23 0.19; Al(s) -2.18 1.61 0.29"}}, "notes": ["Whatever has over nine atoms other than H is in a wider cell than the rest. Each energy is taken against its own cell's clean slab."], "run_times": ["a search for a fragment's poses with the learned potential PET-MAD (168 atoms): 1,666 s on 16 vCPUs (AMD EPYC).", "a search for a step's saddles with the learned potential PET-MAD (168 atoms): 2,989 s on 16 vCPUs (Intel Xeon).", "rev-vdW-DF2 search for a saddle and its ends in our DFT code, with the learned potential PET-MAD choosing the steps, 2 runs (168 atoms): 1,302 to 2,867 s each on 16 vCPUs (AMD EPYC, Intel Xeon).", "rev-vdW-DF2 relaxation of a slab in our DFT code (144 atoms): 128 s on 16 vCPUs (Intel Xeon).", "rev-vdW-DF2 single point on a slab in our DFT code, with a search for lower electronic states, 3 runs (144 to 168 atoms): 90 to 698 s each on 16 vCPUs (AMD EPYC, Intel Xeon).", "r²SCAN+rVV10 single point on a slab in our DFT code, with a search for lower electronic states, 2 runs (144 to 168 atoms): 366 to 625 s each on 16 vCPUs (Intel Xeon).", "optB88-vdW single point on a slab in our DFT code, with a search for lower electronic states, 2 runs (144 to 168 atoms): 94 to 227 s each on 16 vCPUs (AMD EPYC, Intel Xeon).", "RPBE single point on a slab in our DFT code, with a search for lower electronic states, 2 runs (144 to 168 atoms): 75 to 161 s each on 16 vCPUs (AMD EPYC, Intel Xeon).", "searches for saddles and their ends with a learned potential, and not DFT (168 atoms): 26 s on one shared H100.", "rev-vdW-DF2 force constants of an adsorbate by finite differences in our DFT code, 4 runs (168 atoms): 1,255 to 3,083 s each on 16 vCPUs (AMD EPYC, Intel Xeon)."]}